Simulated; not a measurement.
{"formula": "BaSr(SeO4)2", "space_group": "R-3", "property": "elastic stiffness", "method": {"name": "r²SCAN, from the stresses under strains of about 1% with the atoms relaxed, at 0 K", "program": "dft", "known_error": "In our tests of r²SCAN on semiconductors and insulators without moments, the bulk modulus was typically 6% from the measured one (167 crystals), and the shear modulus 4%, mostly too high (57)."}, "notes": ["The constants are the independent ones, in Voigt's notation, with x along a and y in the plane of a and b.", "The first three moduli are a polycrystal's, as Hill's means of Reuss's and Voigt's bounds, and they give the sound speeds and the Debye temperature. The hydrostatic bulk modulus is a single crystal's, in the limit of zero pressure. The minimum conductivity is Cahill's estimate of what vibrations alone would carry in the same solid fully disordered, at high temperature, and isn't the crystal's.", "An elastically stable crystal can still have unstable vibrations.", "The remaining notes are on the crystal's structure and ground state.", "The gap in r²SCAN is typically 20 to 30% too narrow, by our tests."], "caution": "Some of these results are doubtful; see the notes after them.", "structure": {"cell": {"a": 5.334, "c": 23.062}, "sites": [["Ba", "3a", 0, 0, 0], ["Sr", "3b", 0, 0, 0.5], ["Se", "6c", 0, 0, 0.2548], ["O", "6c", 0, 0, 0.3262], ["O", "18f", 0.0219, 0.3967, 0.4346]], "relaxed_in": "r²SCAN", "starting_structure": "a calculated one from the Alexandria database"}, "values": {"bulk_modulus_GPa": 45.3, "shear_modulus_GPa": 19.5, "young_modulus_GPa": 51.2, "poisson_ratio": 0.31, "elastically_stable": true, "elastic_constants_GPa": {"C11": 75.4, "C12": 39.4, "C13": 34.6, "C33": 50.6, "C44": 32.6, "C14": 11.0, "C15": -4.7}, "density_g_per_cm3": 4.48, "hydrostatic_bulk_modulus_GPa": 44.1, "bulk_modulus_bounds_GPa": [44.1, 46.5], "shear_modulus_bounds_GPa": [16.2, 22.8], "universal_anisotropy_index": 2.1, "bulk_over_shear_modulus": 2.32, "young_moduli_along_x_y_z_GPa": [38.8, 38.8, 29.7], "linear_compressibilities_along_x_y_z_per_TPa": [4.69, 4.69, 13.4], "longitudinal_sound_speed_km_per_s": 3.99, "transverse_sound_speed_km_per_s": 2.09, "mean_sound_speed_km_per_s": 2.33, "debye_temperature_K": 277, "minimum_lattice_thermal_conductivity_W_per_m_K": 0.72}, "ground_state": {"method": "r²SCAN", "program": "dft", "energy_above_hull_meV_per_atom": 52, "magnetic_order": "none"}, "notes_on_the_results": {"notes": ["The crystal is so anisotropic that its polycrystal's shear modulus, and what follows from that, is only a rough guide."]}, "run_times": {"this_property": ["r²SCAN relaxation in a fixed cell for the elastic constants, 5 runs (12 atoms, 108 k-points): from 9 s to 23 s (both of those: 4 steps) on 16 vCPUs (AMD EPYC), summing to 79 s."]}}